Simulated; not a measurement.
{"formula": "SrPb2SnBr8", "space_group": "P2/m", "property": "Mössbauer parameters", "of": {"nucleus": "119Sn"}, "method": {"name": "r²SCAN+rVV10", "program": "dft", "known_error": "In our tests its isomer shifts missed 27 measured ones by 0.12 mm/s on average, and its splittings were typically a quarter off, and too large for tin(II)."}, "notes": ["The parameters are for atoms at rest. Velocities are for the γ ray of 23.87 keV. The splitting has the sign of eQVzz, for the excited level's tabulated quadrupole moment Q of −132 mb (Stone, IAEA, INDC(NDS)-0833, 2021).", "The isomer shift is against CaSnO₃ or SnO₂, from the density at the nucleus by a straight line that is fitted to the measured shifts of 27 sites. How well it ranks similar crystals hasn't been tested.", "Spin–orbit coupling is left out, which can move the gradients at and beside Pb and Sn. In our tests it moved some heavy elements' by next to nothing, and Bi's in Bi₂Se₃ by over half.", "The remaining notes are on the crystal's structure and ground state.", "Without spin–orbit coupling, the gap in r²SCAN+rVV10 of a halide of Tl or Pb is typically about 10% too narrow.", "With spin–orbit coupling a gap in r²SCAN+rVV10 is usually too narrow, so it needn't be nearer the real one than the gap without."], "structure": {"cell": {"a": 6.804, "b": 8.979, "c": 7.061, "beta": 90.19}, "sites": [["Sr", "1a", 0, 0, 0], ["Pb", "2l", 0.5, 0.2529, 0.5], ["Sn", "1b", 0, 0.5, 0], ["Br", "2m", 0.2473, 0, 0.643], ["Br", "2n", 0.2423, 0.5, 0.6509], ["Br", "4o", 0.2518, 0.2554, 0.1444]], "relaxed_in": "r²SCAN+rVV10", "starting_structure": "a calculated one from the Alexandria database"}, "values": {"sites": {"Sn": {"isomer_shift_mm_per_s": 4.21, "quadrupole_splitting_mm_per_s": 0.15, "Vzz_1e21_V_per_m2": -1.64, "asymmetry": 0.64, "Vzz_axis": "along b"}}}, "ground_state": {"method": "r²SCAN+rVV10", "program": "dft", "energy_above_hull_meV_per_atom": 51, "magnetic_order": "none"}, "notes_on_the_results": {"notes": ["By Löwdin's projections, Sn's valence shell holds 1.95 s and 1.42 p electrons, of which the p orbital along the axis of Vzz holds 0.48 electrons, and the two across it 0.47 each on average. These counts move charge from anions to cations, so they compare only between sites with like neighbours, and to about 0.03 electron. In our tests an imbalance of under 0.2 electron followed the gradient poorly. In a few test crystals an s electron was worth about +3.6 mm/s of shift, and a p electron −0.4."]}, "run_times": {"this_property": ["r²SCAN+rVV10 single point with electric field gradients (12 atoms, 96 k-points): 21 s on 16 vCPUs (Intel Xeon).", "r²SCAN+rVV10 single point (12 atoms, 96 k-points): 16 s on 16 vCPUs (Intel Xeon).", "Together these used 9.9 vCPU-minutes."]}}